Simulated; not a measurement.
{"film": "amorphous In–Ga–Zn oxide (In:Ga:Zn = 4:1:1)", "defect": "one added H", "series": "Added H atoms in amorphous In–Ga–Zn oxide (In:Ga:Zn = 4:1:1), from site to site", "method": "Plane-wave PAW DFT in our DFT code, at the one k-point (¼, ¼, ¼) and at the film's own fixed lattice. r²SCAN found the structures, with the middle of a smooth cutoff at 330 eV in the searches and then at 540 eV. HSE06, DD-PBE0 and HISS are single points at those structures, at 510 eV. DD-PBE0 has 1/ε∞ = 0.257 of exact exchange, by the film's calculated ε∞, and HISS is a double range-separated hybrid. An even number of electrons was relaxed without spin, and then tested for a lower magnetic state in r²SCAN, but in the hybrids only at saddles with a narrow gap. \"HSE06, relaxed\" is no single point, but has each structure converged again in HSE06. At each charge DFT relaxed starting structures about the site, and for a full shell that stayed there a learned potential proposed more. The lowest form at the site was taken, which needn't be the lowest in the cell. Where hops were searched, it then settled, step by step, into any lower minimum that it reaches with its electrons kept, either over less than 0.2 eV or, if that minimum is no hop away, by a way no higher than its lowest hop. Values are for the settled form unless they say otherwise. H was searched throughout one sphere, of radius 3.5 Å about an O, so its forms lie at different places. At +1 it's a hydroxyl. At −1 it was searched as H⁻ on metal, and separately as a hydroxyl beside two electrons that metals trap within 4.2 Å of the H, and a level takes the lower of those in each method unless it says otherwise. That second search mostly began by drawing two metals together as the O between them made way. It had no learned potential, hops or settling, so how fast its form arises is unknown, and charge 0 wasn't started from it. A formation energy has the Fermi level at the conduction edge, counts O from ½O₂ and H from ½H₂ at rest, and has Kumagai and Oba's correction for a charge's images. A level (q/q′) is the Fermi level at which those charges tie. Levels are counted from the same method's conduction edge in the perfect cell, with its atoms at rest, so a negative one is in the gap and a positive one in the band. That edge is at Γ, from a 2×2×2 mesh. Electrons that spread over more than a quarter of the atoms are the band's, and give no value. Atoms' shares and charges, lengths and harmonic wavenumbers are r²SCAN's. A free energy adds the ideal gas and three modes for each atom that comes or goes, and no other change in the film's vibrations or edges. To see whether the glass itself had relaxed, each full shell's form was undone, with any missing O put back in the best of up to 25 holes. A form one hop away wasn't, and may include such a gain. It's the end of one of the lowest few hops, and others may end lower. In, Ga and Zn count as bonded to O within 2.65, 2.35 and 2.5 Å, and to H within 2.45, 2.2 and 2.25. A bond to O is broken or made if it passes that by 0.15 Å on both sides. Coordinates are in Å from the O, the vacant site, the H or the middle of two H.", "film's_making": "The film is modelled by 7 cubic, periodic and stoichiometric cells of 174 atoms, with no surface and no hydrogen of their own. A learned potential cooled each from a melt, at 10 K/ps from 1,900 to 700 K, at no pressure. 1 more of this film's cells was dropped for beginning to crystallise. r²SCAN relaxed the cells to zero pressure, though a cube keeps a shear stress of about 1 GPa, and aged them: it put a vacancy (neutral, and +2) or a proton at each O, or a hydride beside each metal atom, relaxed, undid that and relaxed again, and kept any form that was over 0.04 eV lower with no O–O or metal–metal bond. A wider search can still find lower ones. A sputtered or ALD film isn't made so, and its structure may differ.", "known_errors": "At 34 sites r²SCAN's search was repeated with twice the effort and another seed. Of their 60 forms, 49 kept their energy within 0.05 eV. Seven came out lower, by up to 0.4 eV (about 30% of r²SCAN's gap), and four higher, by up to 0.75. Forms in five compositions were relaxed again in cells eight times as large, in r²SCAN at the lower cutoff and with no new search. Some bare vacancies then gave their electrons to the band, and fell by 0.4 to 1.5 eV (30% of r²SCAN's gap or more), so the small cell can hold forms that a film wouldn't. They were all three neutral ones whose filled level lay within 0.3 eV of the conduction edge, three of 13 from there to 0.7, and seven of nine at +1 within 0.6, but none of 13 deeper forms. With electrons kept at the defect, 39 levels moved by 0.05 eV (root mean square; 4% of that gap), and 81 formation energies by 0.06, but 20 others, in which more than five atoms move over 0.5 Å, by 0.18 (15%). At the same structures, 16 r²SCAN levels differed in VASP by 0.04 eV, and 40 formation energies by 0.07 (root mean squares; 3 and 5% of the gap). From each method's conduction edge, 29 levels lay on average 0.57 eV higher in r²SCAN than in the RPA with G₀W₀'s edge, and 0.40 higher in HSE06 (19 and 14% of G₀W₀'s gap). DD-PBE0's and HISS's differed from the RPA's by 2 and 5% of it (root mean squares), though their gaps are 17% wider. Those tests were made before the hydroxyl was searched at −1. With about twice the starts its energy stayed within 0.05 eV at 17 of 24 sites, fell at six, by up to 0.3 eV (about 25% of r²SCAN's gap), and rose at one, by 0.4. A site then also starts from the whole cell's other minima, which lowered about one in eight, by a median of 0.3 eV and up to 1.2. Others may be missed by as much. In cells eight times as large, 20 forms with two electrons trapped beside one H were relaxed again too. Five of the nine whose filled level lay over r²SCAN's conduction edge or within 0.3 eV of it gave them to the band, but none of 11 deeper ones. With their electrons kept, their levels moved by 0.05 eV (root mean square; 3% of r²SCAN's gap). With the hydroxyl, 13 r²SCAN levels differed in VASP by 0.02 eV (2% of the gap), and 11 lay on average 0.57 eV over the RPA's, HSE06's 0.36 over, DD-PBE0's 0.04 under and HISS's 0.06 over (19, 12, 1 and 2% of G₀W₀'s gap). The correction for images puts its whole charge at the H, which by a model of two point charges lowers its level by about 0.02 eV.", "lab_check": "We found no measured thermodynamic level or formation energy of this defect in an amorphous film, so those and their trends with composition are unchecked. r²SCAN and HSE06 make H a shallow donor in crystalline ZnO, In₂O₃ and β-Ga₂O₃, as H or muonium is observed to be, while DD-PBE0 and HISS put its (+1/−1) level 0.3 eV under β-Ga₂O₃'s conduction edge. In dense amorphous InGaZnO₄ each method makes the lowest H⁺ stabler than the lowest H⁻ up to the conduction edge, in all eight cells, and in HSE06 no neutral atom was stable at any of 58 sites, as measured carriers and muons imply. A hydroxyl beside two trapped electrons, which was searched after that check, is stabler than the cell's lowest H⁺ at the edge in one of them in DD-PBE0 and HISS, and in none in r²SCAN or HSE06. With no bar set, H⁻'s filled level there (at the 50 or so sites where it stood out from the valence band) was on average 27% shallower in HSE06 than a measured state that grows with H but may be OH's, and 3 to 6% deeper in HISS and DD-PBE0. Five of hydrogen's harmonic wavenumbers in crystalline ZnO and In₂O₃ were 5.3% from measured ones in r²SCAN (root mean square, with the stretches' anharmonicity taken out), which just misses our bar of 5%. HSE06's gap of amorphous InGaZnO₄ is 21% under measured ones, and DD-PBE0's and HISS's are 8 to 9% over.", "cell": {"atoms": "In48 Ga12 Zn12 O102", "side_Å": 13.16, "film's_density_g/cm³": 6.37}, "site": "cell 1, site 134, an O that was chosen at random, apart from its cell's others", "cell's_gap_eV": {"r²SCAN": 1.07, "HSE06": 2.11, "DD-PBE0": 2.86, "HISS": 2.98, "HSE06, relaxed": 2.19}, "calculated_static_permittivity_in_the_correction": 14.0, "charges": [{"charge": "+1", "starting_structures": "57, of which 13 went to another place or bonding", "hydrogen_is": "a hydroxyl", "hydrogen": [{"nearest_O_Å": 0.984, "next_O_Å": 1.95, "between_those_O_Å": 2.91, "nearest_O's_metals": "In at 2.12 Å (6 O), In at 2.20 Å (6 O), In at 2.38 Å (6 O)", "Bader_charge_e": 0.62}], "from_the_chosen_site_Å": 3.57, "film's_change": {"furthest_move": "O by 1.18 Å", "move_over_0.5_Å": "2 O and 1 In", "bonds_broken": "1 Ga–O", "bonds_made": "2 In–O"}, "atoms_within_3.5_Å_xyz": "H 0.00 0.00 0.00; O 0.39 0.71 0.56; O -1.15 -1.30 -0.89; O 1.43 -1.77 0.53; O -0.51 1.77 -1.78; In 1.81 -0.03 1.95; In 1.20 2.35 -0.66; In -2.73 -0.68 0.40; O -2.01 0.23 2.22; In -0.89 2.09 2.02; In 0.01 -3.10 -0.42; In 2.83 -1.04 -0.87; O 2.75 1.09 -1.59", "H's_wavenumbers_cm⁻¹": [3368, 997, 903], "formation_energy_eV": {"r²SCAN": -1.21, "HSE06": -1.13, "DD-PBE0": -0.82, "HISS": -0.97}, "of_which_the_images'_correction_in_r²SCAN_eV": 0.07, "to_add_for_a_free_energy_eV": {"for its H, against 0.05 bar of H₂": {"100 °C": 0.44}}}, {"charge": "0", "searched_without": "any start from the hydroxyl beside trapped electrons, which with one electron may be a form too, and the lowest", "starting_structures": "2, of which 2 gave electrons to the conduction band", "no_form": "r²SCAN found none here, and the hybrids weren't tried."}, {"charge": "−1", "searched_as": "H⁻ on metal", "starting_structures": "45, of which 9 went to another place or bonding and 16 gave electrons to the conduction band", "hydrogen_is": "H on metal", "hydrogen": [{"nearest_O_Å": 2.359, "its_metals": "In at 1.82 Å (5 O), In at 2.12 Å (5 O), Zn at 2.24 Å (4 O)", "Bader_charge_e": -0.47}], "from_the_chosen_site_Å": 3.33, "film's_change": {"furthest_move": "O by 0.92 Å", "move_over_0.5_Å": "2 O", "bonds_broken": "1 In–O", "bonds_made": "2 In–O"}, "atoms_within_3.5_Å_xyz": "H 0.00 0.00 0.00; In -0.50 -1.40 -1.05; In -0.42 1.23 1.67; Zn 1.76 0.83 -1.11; O 0.77 2.23 0.02; O -2.28 0.70 0.77; O 0.86 -0.22 -2.44; O 0.95 -2.45 0.06; O -0.67 -0.71 2.50; Zn 2.27 -1.37 0.98; O -2.22 -0.44 -1.91; O 2.96 0.32 0.28; Ga -2.57 1.15 -1.07; O 1.48 1.25 2.51; In -2.42 -1.34 1.66; O -1.84 -2.70 0.15; O -1.37 2.32 -1.88", "H's_wavenumbers_cm⁻¹": [1598, 812, 631], "highest_filled_Kohn–Sham_level_with_over_8%_on_H,_where_near_or_over_the_valence_edge_eV": {"r²SCAN": -0.77, "HSE06": -1.59, "DD-PBE0": -2.33, "HISS": -2.37}, "formation_energy_eV": {"r²SCAN": 1.78, "HSE06": 1.61, "DD-PBE0": 1.28, "HISS": 1.21}, "of_which_the_images'_correction_in_r²SCAN_eV": 0.09, "a_lower_form_one_hop_away": {"hop": "H moves among the metals", "barrier_in_r²SCAN_eV": 0.92, "formation_energy_eV": {"r²SCAN": 1.41, "HSE06": 1.34, "DD-PBE0": 1.01, "HISS": 1.02, "HSE06, relaxed": 1.29}}, "to_add_for_a_free_energy_eV": {"for its H, against 0.05 bar of H₂": {"100 °C": 0.3}}}, {"charge": "−1", "searched_as": "a hydroxyl beside two trapped electrons", "starting_structures": "93, of which 70 gave electrons to the conduction band, 3 went to another place or bonding and 1 trapped their charge elsewhere in the film", "hydrogen_is": "a hydroxyl", "hydrogen": [{"nearest_O_Å": 0.973, "next_O_Å": 2.08, "between_those_O_Å": 2.71, "nearest_O's_metals": "In at 2.07 Å (6 O), In at 2.21 Å (4 O), In at 2.54 Å (7 O)", "Bader_charge_e": 0.57}], "trapped_electrons": {"of_the_highest_filled_level": "In with 4 O has 17% (and gains 0.51 e), In with 4 O has 16% (and gains 0.52 e)", "closest_of_those_metals": "In–In at 2.84 Å, against 3.74 in the perfect film"}, "from_the_chosen_site_Å": 3.21, "film's_change": {"furthest_move": "O by 1.76 Å", "move_over_0.5_Å": "3 O and 2 In", "bonds_broken": "2 In–O", "bonds_made": "4 In–O"}, "atoms_within_3.5_Å_xyz": "H 0.00 0.00 0.00; O 0.49 0.81 0.22; O 0.90 -1.86 0.15; O -1.75 1.47 -0.54; In 1.62 0.00 1.75; In 0.20 1.69 -1.79; O -1.49 -1.44 -1.51; In -2.71 -0.51 -0.08; In -1.28 2.10 1.51; In 2.38 -1.12 -1.19; O -0.06 0.79 2.99; O -2.46 0.18 1.95; O 2.30 0.96 -2.02; O 3.32 -0.23 0.48; In -0.43 -3.24 -0.88", "H's_wavenumbers_cm⁻¹": [3599, 1046, 709], "trapped_electrons'_Kohn–Sham_level_eV": {"r²SCAN": -0.06, "HSE06": -0.55, "DD-PBE0": -1.24, "HISS": -0.99, "HSE06, relaxed": -0.72}, "formation_energy_eV": {"r²SCAN": 1.26, "HSE06": 1.27, "DD-PBE0": 0.96, "HISS": 1.26, "HSE06, relaxed": 1.22}, "of_which_the_images'_correction_in_r²SCAN_eV": 0.07, "to_add_for_a_free_energy_eV": {"for its H, against 0.05 bar of H₂": {"100 °C": 0.45}}, "relaxed_at_+1,_in_r²SCAN_at_the_lower_cutoff": {"over_the_form_given_at_+1_eV": 1.27, "film's_furthest_atom_from_its_first_place_Å": 1.61}}], "level_(+1/−1)_from_the_conduction_edge_eV": {"r²SCAN": 1.23, "HSE06": 1.2, "DD-PBE0": 0.89, "HISS": 1.09}, "that_level_with_each_form_at_−1_eV": {"searched as H⁻ on metal": {"r²SCAN": 1.49, "HSE06": 1.37, "DD-PBE0": 1.05, "HISS": 1.09}, "searched as a hydroxyl beside two trapped electrons": {"r²SCAN": 1.23, "HSE06": 1.2, "DD-PBE0": 0.89, "HISS": 1.11}}, "that_level_with_the_lower_forms_one_hop_away_eV": {"r²SCAN": 1.23, "HSE06": 1.2, "DD-PBE0": 0.89, "HISS": 0.99}, "stable_charge_at_the_conduction_edge,_before_any_hop": {"r²SCAN": "+1", "HSE06": "+1", "DD-PBE0": "+1", "HISS": "+1"}, "those_methods_agree_on_it": true, "notes": ["At charge +1, relaxing in HSE06 led to another structure, with a move of 0.8 Å, so that has no value.", "At charge +1, it settled outside the places or the bonding that were searched, and the values are for where it went.", "At charge +1, the film doesn't go back once the defect is undone, but in r²SCAN stays 0.14 eV over where it began.", "In the first form at −1, relaxing in HSE06 led to another structure, with a move of 0.7 Å, so that has no value.", "In the second form at −1, in r²SCAN, the highest filled level lies over the conduction edge or within 0.3 eV of it, so in a larger cell the band may take its electrons.", "In the second form at −1, the film doesn't go back once the defect is undone, but in r²SCAN stays 0.15 eV over where it began."], "note_on_the_runs": "A run of rough relaxations has up to four, with the time of all and the steps of the longest.", "run_times": ["rough r²SCAN relaxations of a search, in our DFT code, 33 runs (174 to 175 atoms): 38 to 599 s each on 8 vCPUs (AMD EPYC, Intel Xeon).", "relaxations with a learned potential, and not DFT, 2 runs (175 atoms): 7 to 8 s each on one shared H100.", "r²SCAN relaxation and single point, in our DFT code, 5 runs (174 to 175 atoms): 290 to 704 s each on 8 vCPUs (AMD EPYC, Intel Xeon).", "single points in HSE06, DD-PBE0, HISS, with the search for lower states, in our DFT code, 3 runs (174 to 175 atoms): 45 to 53 s each on one H200.", "HSE06 relaxation and single point, in our DFT code, 3 runs (174 to 175 atoms): 26 to 37 s each on one H200.", "r²SCAN force constants by finite differences, in our DFT code, 3 runs (175 atoms): 290 to 964 s each on 8 vCPUs (AMD EPYC, Intel Xeon).", "the molecule H₂ in each method, in our DFT code (2 atoms): 136 s on one H200.", "rough r²SCAN relaxations of a search, in our DFT code, 26 runs (174 to 175 atoms): 171 to 2,919 s each on 4 vCPUs (AMD EPYC, Intel Xeon).", "single points in HSE06, DD-PBE0, HISS, with the search for lower states, in our DFT code (175 atoms): 43 s on one H100.", "HSE06 relaxation and single point, in our DFT code (175 atoms): 29 s on one H100.", "r²SCAN relaxation and single point, in our DFT code (174 atoms): 14 s on one H200.", "single points in r²SCAN, HSE06, DD-PBE0, HISS, with the search for lower states, in our DFT code (174 atoms): 149 s on one H200.", "single points in HSE06, with the search for lower states, in our DFT code (174 atoms): 40 s on one H200."]}